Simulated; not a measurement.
{"formula": "Ca2MnTaO6", "space_group": "P2_1/m", "property": "magnetic ground state among collinear orders", "method": {"name": "r²SCAN+U (U = 1.7 eV on Mn)", "program": "dft", "known_error": "On oxides and halides with a U in our tests, it told rightly whether a magnet has a net moment or is an antiferromagnet in 158 of 184, missed measured ordered moments by 0.3 μB on average, and gave an order to 10 of 11 that really have none."}, "notes": ["The moments are spins alone, and a site's is that within a sphere whose radius is about 0.4 of its atom's shortest bond.", "A label such as O3 counts that element's sites, in the structure's order.", "The values with spin–orbit coupling rest on a further run, with no atom moved and the spins started along c. All the others leave it out.", "A real form can lie above another if it is made at high pressure or temperature. DFT can also misrank two forms, as r²SCAN puts rutile above anatase, and hcp Co above bcc.", "In our tests on oxides, the gap in r²SCAN with a U missed measured ones by 0.5 eV on average, and was about as often too wide as too narrow."], "caution": "Some of these results are doubtful; see the notes after them.", "structure": {"cell": {"a": 5.46, "b": 7.622, "c": 5.68, "beta": 94.12}, "sites": [["Ca", "2e", 0.0058, 0.25, 0.4323], ["Ca", "2e", 0.4819, 0.25, 0.9526], ["Mn", "2a", 0, 0, 0], ["Ta", "2d", 0.5, 0, 0.5], ["O", "2e", 0.5977, 0.25, 0.5288], ["O", "2e", 0.9079, 0.25, 0.0242], ["O", "4f", 0.2193, 0.0476, 0.6855], ["O", "4f", 0.296, 0.0481, 0.2025]], "relaxed_in": "r²SCAN+U (U = 1.7 eV on Mn)", "starting_structure": "a calculated one from the Materials Project"}, "values": {"magnetic_order": "antiferromagnetic", "kind_of_order_is_decided_in_this_method": true, "net_moment_μB_per_formula_unit": 0.0, "site_moments_μB": {"Mn": [3.39, -3.39], "O3": [0.04, -0.04]}, "with_spin_orbit": {"sizes_of_spin_moments_μB": {"Mn": 3.39}}, "without_it_on_the_same_k_points": {"sizes_of_spin_moments_μB": {"Mn": 3.39}}, "list_of_orders": [{"order": "the ground state's order (spins opposed in none of the Mn–Mn pairs at 3.81 Å, none at 5.46 Å and all at 5.68 Å)", "energy_meV_per_magnetic_atom": -2.5}, {"order": "spins opposed in none of the Mn–Mn pairs at 3.81 Å, all at 5.46 Å and all at 5.68 Å", "energy_meV_per_magnetic_atom": -1.3}, {"order": "spins opposed in none of the Mn–Mn pairs at 3.81 Å, all at 5.46 Å and none at 5.68 Å", "energy_meV_per_magnetic_atom": -1.2}, {"order": "parallel spins", "energy_meV_per_magnetic_atom": 0}, {"order": "spins opposed in all of the Mn–Mn pairs at 3.81 Å, none at 5.46 Å and all at 5.68 Å", "energy_meV_per_magnetic_atom": 11.5}]}, "ground_state": {"method": "r²SCAN+U", "program": "dft", "energy_above_hull_meV_per_atom": 13}, "notes_on_the_results": {"notes": ["By their coarse meshes of k-points, the list's energies can be several meV off.", "The crystal lies 13 meV per atom above another structure of this formula, one built by analogy with a form of Ca₂CrTaO₆, in space group P-1.", "Spins are parallel out to 5.46 Å, and opposed in all of the Mn–Mn pairs at 5.68 Å and in none at 6.66 Å. The spins form alternating (001) layers, 5.7 Å apart. The pairs that O bridges at over 140° are Mn–O–Mn at 3.81 Å (149°), all parallel.", "This is the lowest state found from 12 collinear starts. The list's distances and energies, per Mn, are from rougher runs with fewer k-points, on the structure relaxed from parallel spins. With the full k-points, and relaxed only where that promised a gain, this state lies 2.5 meV per Mn below parallel spins. The list leaves out further states, from +5.7 up.", "The electrons with a U may settle in several states, and this is the lowest that a search found in this cell."]}}